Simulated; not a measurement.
{"formula": "BaSr(CN2)Br2", "space_group": "Cm", "property": "Bader charges", "method": {"name": "r²SCAN, with Bader's analysis of the density", "program": "our DFT code", "known_error": "In our tests on over 100 crystals, our DFT code's and VASP's mean charges of an element differed by 0.01 e in the median, and by about 0.3 e at most, in perchlorates, where our DFT code's match a calculation with all the electrons."}, "notes": ["A Bader charge is not an oxidation state: in a salt it's usually smaller, and in an alloy it also counts how the atoms share the space.", "Our own script averages the atoms' charges, and gives any maximum of the density on a bond between two like atoms of a non-metal or metalloid to those atoms.", "The remaining notes are on the crystal's structure and ground state.", "The gap in r²SCAN is typically 20 to 30% too narrow, by our tests."], "structure": {"cell": {"a": 10.132, "b": 4.509, "c": 7.705, "beta": 96.75}, "sites": [["Ba", "2a", 0, 0, 0], ["Sr", "2a", 0.358, 0, 0.5714], ["C", "2a", 0.675, 0, 0.773], ["N", "2a", 0.5624, 0, 0.8185], ["N", "2a", 0.7875, 0, 0.7274], ["Br", "2a", 0.0473, 0, 0.4477], ["Br", "2a", 0.3108, 0, 0.1495]], "relaxed_in": "r²SCAN", "starting_structure": "a calculated one from the Open Quantum Materials Database"}, "values": {"mean_charges_e": {"Ba": 1.58, "Sr": 1.63, "C": 1.69, "N": -1.65, "Br": -0.8}, "mean_basin_volumes_Å3": {"Ba": 26.6, "Sr": 19.4, "C": 7.1, "N": 19.5, "Br": 39.8}}, "ground_state": {"method": "r²SCAN", "program": "our DFT code", "energy_above_hull_meV_per_atom": 16, "magnetic_order": "none"}, "run_times": {"this_property": ["Our DFT code, r²SCAN single point with Bader charges (7 atoms, 240 k-points): 31 s on 4 vCPUs (Intel Xeon)."]}}